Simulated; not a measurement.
{"formula": "Mg2Cd2Te3Se", "space_group": "C2", "property": "point defect", "of": {"defect": "F on Se's site"}, "method": {"name": "r²SCAN+rVV10 supercell at one k-point, searched from several starting structures in PBEsol, corrected for its size, and set against HSE06's band edges", "program": "VASP 6.6.1, with our DFT code for the band edges and the permittivity, and pydefect 0.10.1 for the correction"}, "notes": ["Charges from +1 to −1 were calculated, in a supercell of 48 atoms whose images lie 11.9 Å apart. There, at one mean-value k-point, away from Γ, VASP relaxed 14 defect structures with PBEsol, and then, with r²SCAN+rVV10, the best at each charge that the defect held. A relaxation stops, often at its first step in the second functional, once it is predicted to gain under 4 meV more in the first or 8 meV in the second, and that gain is counted. One that runs out of steps may have up to 50 meV left. The size correction (after Kumagai and Oba) uses a static permittivity of 8.5 to 8.6 by axis.", "Only the nearest neighbours are listed, so longer bonds may be left out.", "The remaining notes are on the crystal's structure and ground state.", "The gap in r²SCAN+rVV10 is typically 20 to 30% too narrow, by our tests.", "With spin–orbit coupling a gap in r²SCAN+rVV10 is usually too narrow, so it needn't be nearer the real one than the gap without."], "caution": "Some of these results are doubtful; see the notes after them.", "values": {"host_band_gap_eV": 2.32, "stable_charges": [1, -1], "transition_levels": [{"charges": "+1/-1", "above_valence_band_eV": 1.57, "below_conduction_band_eV": 0.75}], "formation_energy_with_fermi_level_at_valence_band_top_eV": {"+1": -0.04, "-1": 3.1}, "formation_energy_with_fermi_level_in_mid_gap_eV": 1.13, "growth_for_these_energies": {"favours_the_defect": "most", "chemical_potentials_from_elements_at_0_K_eV": {"F": -5.3, "Se": -1.92}, "in_equilibrium_with": ["the phases into which the crystal would decompose, in its place", "elemental Cd", "solid CdTe from the Materials Project", "solid MgSe from the Materials Project", "solid MgTe from the Materials Project", "solid MgF₂ from the Materials Project"]}}, "structure": {"cell": {"a": 14.217, "b": 6.359, "c": 6.354, "beta": 116.51}, "sites": [["Mg", "4c", 0.1182, 0, 0.3837], ["Cd", "4c", 0.1219, 0.5252, 0.8632], ["Te", "2a", 0, 0.2572, 0], ["Te", "4c", 0.2498, 0.2652, 0.7406], ["Se", "2b", 0, 0.77, 0.5]], "relaxed_in": "r²SCAN+rVV10", "starting_structure": "a calculated one from the Open Quantum Materials Database"}, "ground_state": {"method": "r²SCAN+rVV10", "program": "our DFT code", "energy_above_hull_meV_per_atom": 42, "magnetic_order": "none"}, "notes_on_the_results": {"notes": ["Aligned by the mean electrostatic potential, HSE06's valence-band top lies 0.26 eV below r²SCAN+rVV10's, and its conduction-band bottom 0.11 eV above r²SCAN+rVV10's, whose gap is 1.95 eV with the supercell's settings. These values leave out spin–orbit coupling, which narrows the ground state's gap by 0.20 eV. Unless it is said below, a deep level stays put while those edges move, so its depth changes by that edge's shift.", "The level (+1/−1) takes more than one electron at once (negative U), and there the charge 0 lies 0.24 eV higher with its electron self-trapped (and its self-interaction taken out).", "At a charge of +1, it has 2 Mg at 1.90 Å, where Se had 2 Mg at 2.57 Å and 2 Cd at 2.68 Å (of which 2 Cd are now 4.14 Å away), and lies 1.0 Å off the site, and 2 Cd atoms have moved 0.8 Å away from the defect's site. At a charge of −1, it has 2 Mg at 1.89 Å, where Se had 2 Mg at 2.57 Å and 2 Cd at 2.68 Å (of which 2 Cd are now 3.32 to 3.35 Å away), and lies 1.5 Å off the site, and 2 Cd atoms have moved 0.7 to 0.8 Å towards the defect's site.", "These energies put the crystal 42 meV per atom above its competing phases of other formulas, so it is taken as level with them, which narrows the chemical potentials' range or fixes them.", "The following capture's numbers are only for information, and aren't settled, since one of its two states is never stable. At a charge of 0 the defect can capture a hole from the valence-band top, which frees 1.81 eV. The atoms then move, by 12.3 amu^½ Å in mass-weighted distance, and give 0.85 eV to phonons, so the emission peaks at 0.95 eV. Of that relaxation, 0.09 eV is the correction for the cell's size, mostly for the ions' polarisation beyond it. The motion and its forces are only those within the cell. By the forces that set off that motion, the phonons' mean energy is 15 meV, and so the Huang–Rhys factor is 58. That makes the band 0.26 eV wide at half its height in the cold, and 0.50 eV at 300 K. The two states' parabolas cross 0.27 eV up, which is the classical barrier to capture without light. Any error in HSE06's gap passes into these energies. This capture is at the level (+1/0), 1.81 eV above the valence-band top and 0.52 eV below the conduction-band bottom. That isn't among the levels above, since the state at a charge of 0 misses being stable by 0.24 eV where it comes nearest. In that state the electron traps itself. 42% of its orbital is on one Cd, with 32% in all on three Te nearby. The Cd's 3 bonds to Te, of 2.74 Å, lengthen by 0.18 Å. The Cd moves 1.09 Å relative to those neighbours.", "With the Fermi level at the valence-band top, the formation energy is 1.77 eV at a charge of 0. By these runs that charge is never stable.", "F₂ is taken as no richer than at 1000 K and 1 bar, and all else is at 0 K. With the Fermi level less than 0.04 eV above the valence-band top its energy is below zero, so it would form until it had pushed the Fermi level back."], "on_the_method": {"known_error": "Twenty donors' levels were 0.15 eV from measured ones on average, but the seven deeper than 0.1 eV were 0.4 off and the worst 1.4; formation energies were 0.5 eV off for Schottky and Frenkel pairs, nearly all in halides, and a like calculation of neutral oxygen vacancies was 0.8 eV off."}}, "run_times": {"this_property": ["Our DFT code, r²SCAN single point, 2 runs (8 atoms): 16 s (32 k-points) and 25 s (147 k-points) on 4 vCPUs (Intel Xeon).", "Our DFT code, r²SCAN single point with band energies, 2 runs (8 atoms, 32 k-points): 8 s (bands at 5 k-points) and 28 s (bands at 85 k-points) on 4 vCPUs (Intel Xeon 6975P-C).", "Our DFT code, HSE06 single point (8 atoms, 32 k-points): 58 s on 16 vCPUs (AMD EPYC).", "Our DFT code, r²SCAN single point with band energies (8 atoms, 75 k-points, bands at 4 k-points): 17 s on 4 vCPUs (AMD EPYC).", "Our DFT code, r²SCAN DFPT Γ-point phonons, permittivity and Born charges with their ground state (8 atoms, 60 k-points, 6×6×6 k-mesh for the density and further k-points of its own for the field's response): 1.8 min on 16 vCPUs (AMD EPYC).", "pydefect, finite-size charge corrections, 16 runs: 2 to 3 s each on 4 vCPUs, summing to 44 s.", "Its runs, timed or not, include those on the perfect crystal, and any on an element, but not those behind its hull of competing phases."]}}